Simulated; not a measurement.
{"material": "amorphous SiO₂/largely crystalline HfO₂ with an oxide layer of 75% Hg and 25% Ta", "family": "dipole layers between amorphous silica and largely crystalline hafnia", "design": {"dopant": "Hg", "codopant": "Ta", "share": 25}, "added_cations_1e14_per_cm2": {"Hg": 5.44, "Ta": 1.81}, "method": "Learned potentials made this structure. NEP89 quenched the two films, and PET-MAD relaxed them, and then, with every mass set to 25 u, melted the middle of the stack at 5000 K, held it at 3200 K for 4.5 ps, cooled it to 1400 K in 9 ps and then to 100 K, and relaxed it. r²SCAN at 500 eV (PAW, Γ point, dipole correction) then relaxed it for up to 12 steps, towards 0.12 eV/Å. Atoms tagged 0 stayed where the potentials put them, and those tagged 2 moved as one body. The undoped stacks' and crystalline oxides' values were calculated beforehand in the DFT code, with the same PAW files. A threshold shift is the vacuum step of a blank, which is the same stack with a layer of HfO₂, less this stack's.", "check_against_measurements": "This method missed its check: for six elements, differences between mean shifts were 0.32 V off, where 0.25 was allowed and predicting no change gives 0.44. That supports a large change's direction, and not its size. The other quantities are unchecked. No measured shift was compared for Hg.", "limits": "There is no silicon channel, gate metal or fixed charge, and the layer was put at the interface by hand. The potentials have no explicit long-range electrostatics. PET-MAD's energies favour large dipoles more than r²SCAN's do, so it probably exaggerates differences between layers. The slab's free faces can set its gap. The melt's height is fixed by an assumed volume for each oxide, which the added thickness mostly repeats.", "note": "This is one small glass. Its step scatters from glass to glass by 0.6 to 1.2 V, depending on the layer, so only the mean of many is a prediction. A state's shares are as the DFT code divides it among the atoms, and another division would give other shares.", "zero_of_the_shifts": "The blank only adds HfO₂ to HfO₂, which should shift nothing, yet its vacuum step lies 0.26 ± 0.05 V from that of the stack with no layer, for an unknown cause. So the zero of these shifts is unsure by about that much, and those from the blank were mostly more negative than the measured ones.", "r2SCAN": {"vacuum_step_hafnia_less_silica_eV": -2.526, "slab_gap_eV": 2.184, "highest_filled_state_shares": {"O": 0.79, "Si": 0.02, "Hf": 0.0, "Hg": 0.18, "Ta": 0.0}, "lowest_empty_state_shares": {"O": 0.48, "Si": 0.02, "Hf": 0.05, "Hg": 0.45, "Ta": 0.0}, "threshold_shift_V": 0.702, "largest_force_left_eV_per_angstrom": 0.081, "dopants": {"Hg": {"effective_coordination_number": 2.71, "oxygen_bond_angstrom": 2.094, "share_of_its_oxygens_on_Si": 0.54, "share_of_its_oxygens_on_Hf": 0.54}, "Ta": {"effective_coordination_number": 5.18, "oxygen_bond_angstrom": 1.942, "share_of_its_oxygens_on_Si": 0.27, "share_of_its_oxygens_on_Hf": 0.73}}, "Si_O_Si_bridges": 42, "oxygens_on_one_Si": 12, "O_O_bonds": 0}, "structure_from_the_learned_potentials": {"cell_angstrom": [10.5, 10.5, 29.0], "elements": "O Si O O O O O O Si Si O O O Si O O O Si O O Si O O O Si Si O Si Si Si Si O O O O O O Si Si O Si O Si O O O O O Si Si O O O Si O O O Si O O Si O Si O O Si Si O O O O O Hf O O O Hf O O O O O O O O O Hf O Hf O O O O O O O Hf O O O O O Hf O Hf O O O Hf O Hf Hf Hf O O O Hf O Hf Hf O O O Hf Hf O Hf O Hf O O Hf O O O Hf O Hf Hf Hf O Hf O O O O Hg Hg O Hg O O Ta O O Hg O Hg Ta Hg O O O", "tags": "1100001100011111010100011011000110001000100101011100010010010101011010002121112222112222121221221112211112122222121211112112212221221111121221111111111111111111111", "positions_angstrom": [[6.374, 4.354, 11.862], [0.702, 1.245, 9.174], [7.84, 9.416, 5.554], [8.157, 5.403, 7.344], [1.144, 0.239, 5.801], [3.814, 4.537, 5.542], [6.455, 8.758, 10.09], [6.585, 0.906, 9.674], [5.002, 1.686, 6.077], [2.759, 5.348, 6.504], [5.724, 2.92, 5.331], [3.587, 0.572, 11.96], [4.224, 10.22, 9.553], [3.042, 10.169, 10.68], [2.384, 2.677, 12.943], [5.91, 7.212, 14.791], [7.448, 3.324, 8.852], [3.366, 1.444, 13.281], [1.737, 1.59, 7.923], [1.665, 0.406, 10.177], [8.158, 5.497, 5.716], [0.932, 2.723, 5.603], [3.029, 6.828, 5.923], [9.417, 4.803, 9.748], [6.795, 5.893, 15.083], [9.995, 9.21, 8.607], [9.7, 8.532, 10.026], [10.118, 3.819, 10.856], [6.322, 9.556, 6.12], [4.019, 7.942, 6.538], [8.679, 4.283, 8.394], [5.265, 5.654, 9.899], [9.525, 9.602, 15.768], [1.177, 5.092, 6.403], [6.14, 9.698, 7.738], [0.122, 8.522, 5.558], [1.738, 3.231, 16.726], [4.744, 5.787, 8.4], [5.435, 4.437, 5.785], [9.903, 0.354, 8.656], [5.101, 4.369, 10.881], [5.652, 0.36, 5.46], [0.051, 3.935, 6.181], [3.688, 4.522, 11.633], [9.838, 3.474, 7.576], [5.091, 3.043, 9.964], [8.956, 8.503, 7.594], [8.994, 3.719, 12.06], [7.622, 4.089, 12.862], [6.173, 2.317, 8.991], [4.578, 7.365, 7.975], [5.369, 8.294, 5.707], [9.338, 4.465, 5.227], [6.126, 8.822, 14.752], [8.583, 6.984, 5.316], [2.973, 9.179, 6.448], [0.049, 2.443, 10.093], [1.333, 9.26, 6.405], [5.412, 1.902, 7.622], [0.983, 4.427, 11.49], [9.041, 8.372, 5.972], [2.709, 8.698, 11.194], [1.845, 1.586, 6.304], [7.215, 2.911, 13.894], [5.596, 4.886, 7.348], [2.306, 4.216, 12.416], [5.82, 9.996, 9.283], [3.397, 1.702, 5.894], [4.829, 1.775, 13.946], [3.217, 5.222, 8.087], [0.969, 8.95, 7.962], [6.674, 5.241, 5.087], [6.494, 7.774, 23.487], [2.201, 5.118, 13.735], [10.45, 6.036, 23.86], [1.345, 2.582, 19.634], [5.536, 7.932, 19.831], [1.27, 9.608, 20.012], [2.392, 9.532, 23.908], [5.197, 9.523, 23.857], [2.711, 4.276, 22.084], [10.491, 4.288, 21.897], [4.327, 5.999, 20.182], [4.071, 2.445, 20.152], [2.393, 6.026, 23.902], [7.966, 0.778, 22.096], [6.492, 0.775, 23.484], [7.638, 9.528, 23.913], [2.8, 2.374, 18.139], [10.497, 0.779, 21.9], [4.693, 9.405, 14.204], [10.443, 2.539, 23.851], [2.716, 0.777, 22.092], [9.332, 7.74, 18.153], [5.247, 7.769, 21.899], [7.969, 7.782, 22.103], [5.319, 4.104, 19.731], [6.581, 2.233, 19.643], [9.301, 2.553, 20.261], [5.24, 4.274, 21.891], [2.386, 2.531, 23.902], [6.504, 9.644, 19.29], [8.102, 2.66, 18.381], [4.038, 9.539, 20.29], [1.637, 4.86, 15.62], [10.499, 7.793, 21.908], [1.604, 0.665, 18.109], [7.963, 4.283, 22.09], [3.831, 6.026, 22.374], [7.634, 2.528, 23.902], [9.081, 6.032, 22.387], [1.243, 4.28, 23.48], [2.713, 9.447, 18.571], [5.246, 0.77, 21.896], [1.686, 7.629, 18.604], [5.196, 6.019, 23.852], [0.141, 4.195, 19.841], [2.638, 0.66, 14.547], [10.468, 7.982, 19.79], [8.299, 5.981, 18.259], [5.192, 2.527, 23.849], [9.257, 1.016, 18.188], [4.17, 0.546, 18.143], [1.249, 7.782, 23.49], [1.243, 0.78, 23.485], [2.862, 9.376, 16.538], [3.832, 9.527, 22.379], [7.639, 6.025, 23.911], [9.076, 2.532, 22.377], [4.346, 2.199, 16.371], [10.448, 9.54, 23.871], [3.827, 2.528, 22.373], [3.909, 4.281, 18.32], [9.544, 6.04, 20.197], [9.319, 9.582, 20.278], [0.127, 0.801, 19.672], [6.992, 6.781, 19.478], [6.489, 4.276, 23.479], [5.342, 0.684, 19.803], [9.085, 9.532, 22.391], [2.717, 7.779, 22.095], [4.197, 0.108, 15.94], [7.661, 6.191, 16.386], [7.118, 2.293, 16.602], [6.097, 9.669, 16.163], [10.418, 5.636, 15.79], [0.171, 8.475, 11.745], [10.016, 7.602, 15.554], [9.445, 4.216, 18.196], [8.082, 9.662, 17.553], [7.702, 5.456, 13.786], [2.824, 6.034, 16.628], [5.88, 2.814, 15.318], [5.71, 4.674, 15.368], [1.698, 5.325, 19.466], [2.946, 8.45, 13.452], [6.881, 4.419, 18.536], [7.002, 8.977, 11.933], [3.059, 6.168, 18.475], [0.763, 10.497, 15.259], [4.219, 7.777, 18.334], [0.864, 8.355, 13.618], [7.421, 9.17, 13.856]]}, "structure_after_r2SCAN": {"cell_angstrom": [10.5, 10.5, 29.0], "elements": "O Si O O O O O O Si Si O O O Si O O O Si O O Si O O O Si Si O Si Si Si Si O O O O O O Si Si O Si O Si O O O O O Si Si O O O Si O O O Si O O Si O Si O O Si Si O O O O O Hf O O O Hf O O O O O O O O O Hf O Hf O O O O O O O Hf O O O O O Hf O Hf O O O Hf O Hf Hf Hf O O O Hf O Hf Hf O O O Hf Hf O Hf O Hf O O Hf O O O Hf O Hf Hf Hf O Hf O O O O Hg Hg O Hg O O Ta O O Hg O Hg Ta Hg O O O", "tags": "1100001100011111010100011011000110001000100101011100010010010101011010002121112222112222121221221112211112122222121211112112212221221111121221111111111111111111111", "positions_angstrom": [[6.529, 4.334, 11.782], [0.727, 1.209, 9.166], [7.84, 9.416, 5.554], [8.157, 5.403, 7.344], [1.144, 0.239, 5.801], [3.814, 4.537, 5.542], [6.45, 8.743, 10.069], [6.577, 0.896, 9.681], [5.002, 1.686, 6.077], [2.759, 5.348, 6.504], [5.724, 2.92, 5.331], [3.68, 0.369, 11.904], [4.216, 10.17, 9.472], [3.052, 10.061, 10.602], [2.537, 2.531, 12.759], [5.974, 7.026, 14.725], [7.448, 3.324, 8.852], [3.491, 1.301, 13.178], [1.737, 1.59, 7.923], [1.685, 0.353, 10.166], [8.158, 5.497, 5.716], [0.932, 2.723, 5.603], [3.029, 6.828, 5.923], [9.456, 4.785, 9.742], [6.896, 5.741, 15.051], [9.995, 9.21, 8.607], [9.714, 8.559, 10.043], [10.22, 3.803, 10.81], [6.322, 9.556, 6.12], [4.019, 7.942, 6.538], [8.679, 4.283, 8.394], [5.299, 5.655, 9.889], [9.721, 9.395, 15.623], [1.177, 5.092, 6.403], [6.14, 9.698, 7.738], [0.122, 8.522, 5.558], [1.856, 3.017, 16.678], [4.744, 5.787, 8.4], [5.435, 4.437, 5.785], [9.903, 0.354, 8.656], [5.201, 4.368, 10.871], [5.652, 0.36, 5.46], [0.051, 3.935, 6.181], [3.836, 4.54, 11.711], [9.838, 3.474, 7.576], [5.106, 3.037, 9.97], [8.956, 8.503, 7.594], [9.15, 3.676, 12.054], [7.748, 4.01, 12.801], [6.177, 2.305, 8.986], [4.578, 7.365, 7.975], [5.369, 8.294, 5.707], [9.338, 4.465, 5.227], [6.246, 8.627, 14.669], [8.583, 6.984, 5.316], [2.973, 9.179, 6.448], [0.1, 2.413, 10.077], [1.333, 9.26, 6.405], [5.412, 1.902, 7.622], [1.128, 4.38, 11.396], [9.041, 8.372, 5.972], [2.711, 8.579, 11.077], [1.845, 1.586, 6.304], [7.327, 2.787, 13.776], [5.596, 4.886, 7.348], [2.417, 4.105, 12.352], [5.822, 9.988, 9.272], [3.397, 1.702, 5.894], [4.948, 1.621, 13.854], [3.217, 5.222, 8.087], [0.969, 8.95, 7.962], [6.674, 5.241, 5.087], [6.654, 7.565, 23.395], [2.224, 4.891, 13.734], [10.61, 5.826, 23.768], [1.492, 2.391, 19.556], [5.669, 7.717, 19.737], [1.411, 9.4, 19.913], [2.552, 9.322, 23.816], [5.357, 9.314, 23.765], [2.871, 4.067, 21.992], [10.651, 4.078, 21.805], [4.444, 5.793, 20.1], [4.226, 2.238, 20.064], [2.553, 5.817, 23.81], [8.127, 0.568, 22.004], [6.653, 0.566, 23.392], [7.799, 9.319, 23.822], [2.95, 2.168, 18.062], [10.658, 0.569, 21.808], [4.839, 9.246, 14.096], [10.603, 2.33, 23.759], [2.877, 0.567, 22.0], [9.434, 7.555, 18.089], [5.408, 7.559, 21.807], [8.129, 7.572, 22.011], [5.46, 3.904, 19.635], [6.721, 2.013, 19.527], [9.441, 2.343, 20.168], [5.4, 4.064, 21.799], [2.547, 2.322, 23.81], [6.639, 9.418, 19.2], [8.242, 2.443, 18.278], [4.175, 9.333, 20.196], [1.68, 4.647, 15.599], [10.659, 7.583, 21.816], [1.75, 0.471, 18.046], [8.123, 4.073, 21.999], [3.991, 5.816, 22.282], [7.794, 2.319, 23.81], [9.241, 5.822, 22.295], [1.403, 4.071, 23.388], [2.852, 9.247, 18.468], [5.406, 0.561, 21.804], [1.821, 7.442, 18.492], [5.356, 5.81, 23.76], [0.279, 3.986, 19.748], [2.768, 0.54, 14.46], [10.611, 7.772, 19.696], [8.427, 5.771, 18.198], [5.352, 2.317, 23.758], [9.385, 0.786, 18.102], [4.32, 0.346, 18.047], [1.409, 7.572, 23.398], [1.404, 0.571, 23.393], [3.004, 9.21, 16.435], [3.992, 9.318, 22.287], [7.799, 5.815, 23.82], [9.237, 2.322, 22.285], [4.502, 2.014, 16.292], [10.609, 9.33, 23.779], [3.987, 2.318, 22.281], [4.037, 4.085, 18.248], [9.672, 5.832, 20.111], [9.472, 9.373, 20.194], [0.272, 0.594, 19.578], [7.096, 6.512, 19.438], [6.649, 4.066, 23.387], [5.49, 0.466, 19.704], [9.245, 9.322, 22.299], [2.878, 7.57, 22.004], [4.341, -0.065, 15.84], [7.734, 6.088, 16.361], [7.286, 2.072, 16.487], [6.229, 9.474, 16.082], [10.469, 5.44, 15.834], [0.293, 8.273, 11.684], [10.159, 7.4, 15.479], [9.576, 4.004, 18.113], [8.229, 9.461, 17.414], [7.839, 5.329, 13.783], [2.917, 5.809, 16.551], [6.037, 2.634, 15.221], [5.857, 4.486, 15.343], [1.813, 5.154, 19.399], [3.124, 8.245, 13.316], [7.016, 4.196, 18.429], [7.126, 8.869, 11.877], [3.183, 5.969, 18.386], [0.93, 10.265, 15.054], [4.356, 7.562, 18.234], [1.07, 7.973, 13.509], [7.571, 8.939, 13.81]]}, "run_times": ["melt and quench of 2 cells with the learned potential PET-MAD, 64 runs (163 atoms): 2,090 to 4,747 s each on 4 vCPUs (AMD EPYC, Intel Xeon).", "r²SCAN relaxation, 121 runs (163 atoms): 178 to 1,068 s each on 16 vCPUs (AMD EPYC, Intel Xeon).", "HSE06 single point, 3 runs (163 atoms): 569 to 988 s each on 16 vCPUs (AMD EPYC, Intel Xeon)."]}